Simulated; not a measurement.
{"formula": "Zr4CO", "space_group": "P2/m", "property": "magnetic ground state among collinear orders", "method": {"name": "r²SCAN", "program": "dft", "known_error": "On metals with no moment on V to Ni or in an f shell in our tests, it told rightly whether a magnet has a net moment or is an antiferromagnet in 4 of 7, gave moments to 7 of 18 that have no magnetic order, and made weak magnets' moments several times too large. Its competing phases and elements may have used any of our builds. Put on one zero, their energies agreed within 0.13 meV per atom in nine of ten, but about one magnetic run in fifty ended in another state."}, "notes": ["The moments are spins alone, and a site's is that within a sphere whose radius is about 0.4 of its atom's shortest bond.", "A label such as Zr1 counts that element's sites, in the structure's order."], "caution": "Some of these results are doubtful; see the notes after them.", "values": {"magnetic_order": "ferromagnetic", "kind_of_order_is_decided_in_this_method": false, "net_moment_μB_per_formula_unit": 0.75, "magnetisation_T": 0.087, "site_moments_μB": {"Zr1": 0.06, "Zr2": 0.05}, "spin_polarisation_at_fermi_level_percent": -12, "list_of_orders": [{"order": "parallel spins", "energy_meV_per_magnetic_atom": 0}, {"order": "no moments", "energy_meV_per_magnetic_atom": 1.8}]}, "structure": {"cell": {"a": 5.304, "b": 3.318, "c": 5.691, "beta": 90.81}, "sites": [["Zr", "2m", 0.2469, 0, 0.6775], ["Zr", "2n", 0.2464, 0.5, 0.167], ["C", "1a", 0, 0, 0], ["O", "1f", 0, 0.5, 0.5]], "relaxed_in": "r²SCAN", "starting_structure": "a calculated one from the Alexandria database"}, "ground_state": {"method": "r²SCAN", "program": "dft", "energy_above_hull_meV_per_atom": 68}, "notes_on_the_results": {"notes": ["By their coarse meshes of k-points, the list's energies can be several meV off.", "The polarisation is averaged over about 0.1 eV, and is negative since it favours the minority spin.", "The magnetic order is undecided, since the lowest states are too close to rank with confidence. One of them has no moments, and the values are for another. The pairs that O bridges at over 140° are Zr–O–Zr at 4.63 Å (180°) and 4.67 Å (180°). DFT often gives a metal weak moments that the real one lacks, so this one's may not be real.", "This is the lowest state found from seven collinear starts. The list's distances and energies, per Zr, are from rougher runs with fewer k-points, on the structure relaxed from parallel spins. With the full k-points, and relaxed only where that promised a gain, the best other state lies 1.9 meV per Zr higher."]}}